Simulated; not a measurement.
{"series": "Ions by the loss of CO from Ru(CO)3L (L neutral), in the gas", "what_changes": "the ligand L", "about": "These values are gathered from the members' own records, and the series may have further members that aren't given here. A pair of members is compared in the methods that have both. The methods disagree on it if two put it in opposite orders, each by more than any stated margin, and it's otherwise too close to tell if one is within that margin. Signs are counted likewise. A percentage is null where the mean size is within the margin. Agreement between methods doesn't show that they're right.", "quantities": [{"quantity": "the threshold at 0 K of dissociative ionisation, in eV", "methods_and_checks": ["A threshold is the least energy that an electron has to bring for the parts at rest, with no barrier or resonance calculated, and a negative one means that the step gives out energy. Single points in PySCF, in a triple-zeta basis with diffuse functions (quadruple zeta for CCSD(T)), on ωB97X-D3(BJ) structures, with a shared spin–orbit shift and, unless the value is vertical, zero-point energy. A member may never have been made. Each ion has the lowest form that any start reached. Other isomers weren't searched for, and may lie lower. The check that follows covers only the members that are marked as within it. On 16 measured thresholds of dissociative ionisation (of halomethanes, three hydrides and three carbonyls), ωB97M-V is off by a mean of 0.25 eV (2.1%), which passes the limit of 3% that was set beforehand, as do its trends."], "members": [{"member": "e⁻ + Ru(cod)(CO)3 → Ru(cod)(CO)2⁺ + CO + 2 e⁻ (L = cod, 1,5-cyclooctadiene)", "ωB97M-V": 7.59, "PBE0-D3(BJ)": 7.87, "r²SCAN-D4": 8.08, "B2GP-PLYP-D3(BJ)": 8.25}, {"member": "e⁻ + Ru(chd)(CO)3 → Ru(chd)(CO)2⁺ + CO + 2 e⁻ (L = chd, 1,3-cyclohexadiene)", "note": "ωB97M-V lies 0.36 eV outside the other functionals' range for this value, so the main value is unsure. In smaller compounds of transition metals where it did so, CCSD(T) usually lay towards the others.", "ωB97M-V": 8.31, "PBE0-D3(BJ)": 8.68, "r²SCAN-D4": 8.84, "B2GP-PLYP-D3(BJ)": 9.04}, {"member": "e⁻ + Ru(C4H6)(CO)3 → Ru(C4H6)(CO)2⁺ + CO + 2 e⁻ (L = C4H6, butadiene)", "note": "ωB97M-V lies 0.35 eV outside the other functionals' range for this value, so the main value is unsure. In smaller compounds of transition metals where it did so, CCSD(T) usually lay towards the others. ", "ωB97M-V": 8.61, "PBE0-D3(BJ)": 8.95, "r²SCAN-D4": 9.18, "B2GP-PLYP-D3(BJ)": 9.26}, {"member": "e⁻ + Ru(dmbd)(CO)3 → Ru(dmbd)(CO)2⁺ + CO + 2 e⁻ (L = dmbd, 2,3-dimethylbutadiene)", "note": "ωB97M-V lies 0.35 eV outside the other functionals' range for this value, so the main value is unsure. In smaller compounds of transition metals where it did so, CCSD(T) usually lay towards the others.", "ωB97M-V": 8.37, "PBE0-D3(BJ)": 8.72, "r²SCAN-D4": 8.88, "B2GP-PLYP-D3(BJ)": 9.06}, {"member": "e⁻ + Ru(C2H4)(CO)3 → Ru(C2H4)(CO)2⁺ + CO + 2 e⁻ (L = C2H4, ethylene)", "note": "ωB97M-V lies 0.48 eV outside the other functionals' range for this value, so the main value is unsure. In smaller compounds of transition metals where it did so, CCSD(T) usually lay towards the others.", "ωB97M-V": 8.42, "PBE0-D3(BJ)": 8.9, "r²SCAN-D4": 9.16, "B2GP-PLYP-D3(BJ)": 9.23}, {"member": "e⁻ + Ru(vtms)(CO)3 → Ru(vtms)(CO)2⁺ + CO + 2 e⁻ (L = vtms, vinyltrimethylsilane)", "note": "Ru(vtms)(CO)3 has 1 further Ru–H contact at a bonding distance (2.00 Å). ωB97M-V lies 0.32 eV outside the other functionals' range for this value, so the main value is unsure. In smaller compounds of transition metals where it did so, CCSD(T) usually lay towards the others.", "ωB97M-V": 7.84, "PBE0-D3(BJ)": 8.16, "r²SCAN-D4": 8.39, "B2GP-PLYP-D3(BJ)": 8.47}, {"member": "e⁻ + Ru(C2Me2)(CO)3 → Ru(C2Me2)(CO)2⁺ (rearranged) + CO + 2 e⁻ (L = C2Me2, 2-butyne)", "note": "Ru(C2Me2)(CO)2⁺ has 1 new Ru–H contact at a bonding distance (2.01 Å). So this value isn't comparable with an intact ion's. ωB97M-V lies 0.49 eV outside the other functionals' range for this value, so the main value is unsure. In smaller compounds of transition metals where it did so, CCSD(T) usually lay towards the others.", "ωB97M-V": 8.35, "PBE0-D3(BJ)": 8.83, "r²SCAN-D4": 9.08, "B2GP-PLYP-D3(BJ)": 9.1}, {"member": "e⁻ + Ru(CO)4 → Ru(CO)3⁺ + CO + 2 e⁻ (L = CO, carbonyl)", "note": "ωB97M-V is 0.44 eV from CCSD(T) for this value, so the main value is unsure. CCSD(T) is unsure, since its triples move it by 0.66 eV for this value.", "ωB97M-V": 8.77, "PBE0-D3(BJ)": 9.29, "r²SCAN-D4": 9.58, "B2GP-PLYP-D3(BJ)": 9.61, "CCSD(T)": 9.2}, {"member": "e⁻ + Ru(CO)3(N2) → Ru(CO)2(N2)⁺ + CO + 2 e⁻ (L = N2, dinitrogen)", "note": "ωB97M-V is 0.45 eV from CCSD(T) for this value, so the main value is unsure. CCSD(T) is unsure, since its triples move it by 0.65 eV for this value.", "ωB97M-V": 8.57, "PBE0-D3(BJ)": 9.1, "r²SCAN-D4": 9.4, "B2GP-PLYP-D3(BJ)": 9.43, "CCSD(T)": 9.03}, {"member": "e⁻ + Ru(CO)3(CNMe) → Ru(CO)2(CNMe)⁺ + CO + 2 e⁻ (L = CNMe, methyl isocyanide)", "note": "ωB97M-V lies 0.50 eV outside the other functionals' range for this value, so the main value is unsure. In smaller compounds of transition metals where it did so, CCSD(T) usually lay towards the others.", "ωB97M-V": 7.88, "PBE0-D3(BJ)": 8.38, "r²SCAN-D4": 8.66, "B2GP-PLYP-D3(BJ)": 8.73}, {"member": "e⁻ + Ru(CO)3(PF3) → Ru(CO)2(PF3)⁺ + CO + 2 e⁻ (L = PF3, trifluorophosphine)", "note": "ωB97M-V lies 0.44 eV outside the other functionals' range for this value, so the main value is unsure. In smaller compounds of transition metals where it did so, CCSD(T) usually lay towards the others.", "ωB97M-V": 8.8, "PBE0-D3(BJ)": 9.23, "r²SCAN-D4": 9.44, "B2GP-PLYP-D3(BJ)": 9.53}, {"member": "e⁻ + Ru(CO)3(PH3) → Ru(CO)2(PH3)⁺ + CO + 2 e⁻ (L = PH3, phosphine)", "note": "ωB97M-V is 0.45 eV from CCSD(T) for this value, so the main value is unsure. CCSD(T) is unsure, since its triples move it by 0.65 eV for this value.", "ωB97M-V": 8.24, "PBE0-D3(BJ)": 8.7, "r²SCAN-D4": 8.96, "B2GP-PLYP-D3(BJ)": 9.08, "CCSD(T)": 8.69}, {"member": "e⁻ + Ru(CO)3(PMe3) → Ru(CO)2(PMe3)⁺ + CO + 2 e⁻ (L = PMe3, trimethylphosphine)", "note": "ωB97M-V lies 0.43 eV outside the other functionals' range for this value, so the main value is unsure. In smaller compounds of transition metals where it did so, CCSD(T) usually lay towards the others.", "ωB97M-V": 7.83, "PBE0-D3(BJ)": 8.26, "r²SCAN-D4": 8.52, "B2GP-PLYP-D3(BJ)": 8.68}, {"member": "e⁻ + Ru(CO)3(NH3) → Ru(CO)2(NH3)⁺ + CO + 2 e⁻ (L = NH3, ammine)", "note": "ωB97M-V is 0.47 eV from CCSD(T) for this value, so the main value is unsure. CCSD(T) is unsure, since its triples move it by 0.65 eV for this value.", "ωB97M-V": 7.93, "PBE0-D3(BJ)": 8.39, "r²SCAN-D4": 8.67, "B2GP-PLYP-D3(BJ)": 8.78, "CCSD(T)": 8.4}, {"member": "e⁻ + Ru(CO)3(NMe3) → Ru(CO)2(NMe3)⁺ (rearranged) + CO + 2 e⁻ (L = NMe3, trimethylamine)", "note": "Ru(CO)2(NMe3)⁺ has 1 new Ru–H contact at a bonding distance (1.98 Å). So this value isn't comparable with an intact ion's. ωB97M-V lies 0.40 eV outside the other functionals' range for this value, so the main value is unsure. In smaller compounds of transition metals where it did so, CCSD(T) usually lay towards the others.", "ωB97M-V": 7.61, "PBE0-D3(BJ)": 8.01, "r²SCAN-D4": 8.29, "B2GP-PLYP-D3(BJ)": 8.41}, {"member": "e⁻ + Ru(CO)3(py) → Ru(CO)2(py)⁺ + CO + 2 e⁻ (L = py, pyridine)", "note": "ωB97M-V lies 0.44 eV outside the other functionals' range for this value, so the main value is unsure. In smaller compounds of transition metals where it did so, CCSD(T) usually lay towards the others.", "ωB97M-V": 7.58, "PBE0-D3(BJ)": 8.02, "r²SCAN-D4": 8.31, "B2GP-PLYP-D3(BJ)": 8.42}, {"member": "e⁻ + Ru(CO)3(NCMe) → Ru(CO)2(NCMe)⁺ (rearranged) + CO + 2 e⁻ (L = NCMe, acetonitrile)", "note": "Ru(CO)2(NCMe)⁺ has 1 stretched or broken Ru–C bond (3.23 Å). So this value isn't comparable with an intact ion's. ωB97M-V lies 0.47 eV outside the other functionals' range for this value, so the main value is unsure. In smaller compounds of transition metals where it did so, CCSD(T) usually lay towards the others.", "ωB97M-V": 7.66, "PBE0-D3(BJ)": 8.13, "r²SCAN-D4": 8.41, "B2GP-PLYP-D3(BJ)": 8.52}, {"member": "e⁻ + Ru(CO)3(tBu-dad) → Ru(CO)2(tBu-dad)⁺ + CO + 2 e⁻ (L = tBu-dad, 1,4-di-tert-butyl-1,4-diazabutadiene)", "note": "ωB97M-V lies 0.48 eV outside the other functionals' range for this value, so the main value is unsure. In smaller compounds of transition metals where it did so, CCSD(T) usually lay towards the others. In the reference determinant of B2GP-PLYP-D3(BJ), Ru(CO)3(tBu-dad) is a mixture of spins (⟨S²⟩ is 0.64, against 0.00 for a pure singlet), which makes B2GP-PLYP-D3(BJ) less sure. Its own record has more doubts.", "ωB97M-V": 6.8, "PBE0-D3(BJ)": 7.37, "r²SCAN-D4": 7.75, "B2GP-PLYP-D3(BJ)": 7.28}, {"member": "e⁻ + Ru(CO)3(OH2) → Ru(CO)2(OH2)⁺ + CO + 2 e⁻ (L = OH2, aqua)", "note": "ωB97M-V is 0.45 eV from CCSD(T) for this value, so the main value is unsure. CCSD(T) is unsure, since its triples move it by 0.63 eV for this value.", "ωB97M-V": 8.03, "PBE0-D3(BJ)": 8.48, "r²SCAN-D4": 8.76, "B2GP-PLYP-D3(BJ)": 8.85, "CCSD(T)": 8.48}, {"member": "e⁻ + Ru(CO)3(thf) → Ru(CO)2(thf)⁺ + CO + 2 e⁻ (L = thf, tetrahydrofuran)", "note": "ωB97M-V lies 0.41 eV outside the other functionals' range for this value, so the main value is unsure. In smaller compounds of transition metals where it did so, CCSD(T) usually lay towards the others.", "ωB97M-V": 7.7, "PBE0-D3(BJ)": 8.11, "r²SCAN-D4": 8.37, "B2GP-PLYP-D3(BJ)": 8.49}], "agreement": {"margin": 0.05, "all methods": {"on_each_member's_sign": {"agree": 20, "disagree": 0}, "on_each_pair's_order": {"agree": 167, "disagree": 2, "too_close_to_tell": 21}}, "PBE0-D3(BJ) against ωB97M-V": {"on_each_member's_sign": {"agree": 20, "disagree": 0}, "on_each_pair's_order": {"agree": 170, "disagree": 0, "too_close_to_tell": 20}, "mean_difference": 0.435, "mean_absolute_difference_as_percent_of_the_mean_size": 5.4, "mean_absolute_difference_in_changes_between_members_as_percent_of_their_mean_size": 15.2}, "r²SCAN-D4 against ωB97M-V": {"on_each_member's_sign": {"agree": 20, "disagree": 0}, "on_each_pair's_order": {"agree": 169, "disagree": 2, "too_close_to_tell": 19}, "mean_difference": 0.692, "mean_absolute_difference_as_percent_of_the_mean_size": 8.6, "mean_absolute_difference_in_changes_between_members_as_percent_of_their_mean_size": 23.4}, "B2GP-PLYP-D3(BJ) against ωB97M-V": {"on_each_member's_sign": {"agree": 20, "disagree": 0}, "on_each_pair's_order": {"agree": 168, "disagree": 0, "too_close_to_tell": 22}, "mean_difference": 0.766, "mean_absolute_difference_as_percent_of_the_mean_size": 9.5, "mean_absolute_difference_in_changes_between_members_as_percent_of_their_mean_size": 19.2}, "CCSD(T) against ωB97M-V": {"on_each_member's_sign": {"agree": 5, "disagree": 0}, "on_each_pair's_order": {"agree": 10, "disagree": 0}, "mean_difference": 0.452, "mean_absolute_difference_as_percent_of_the_mean_size": 5.4, "mean_absolute_difference_in_changes_between_members_as_percent_of_their_mean_size": 4.1}}}, {"quantity": "the threshold at 0 K of dissociative attachment, with the electron on what remains, in eV"}]}